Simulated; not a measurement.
{"formula": "LaFeSn3", "space_group": "I4mm", "property": "magnetic ground state among collinear orders", "method": {"name": "r²SCAN", "program": "dft", "known_error": "On metals of V to Ni other than oxides and halides in our tests, it told rightly whether a magnet has a net moment or is an antiferromagnet in 82 of 96, made strong magnets' net moments 14% too large on average, and gave moments to 13 of 22 that have no magnetic order. Its competing phases and elements may have used any of our builds. Put on one zero, their energies agreed within 0.13 meV per atom in nine of ten, but about one magnetic run in fifty ended in another state."}, "notes": ["The moments are spins alone, and a site's is that within a sphere whose radius is about 0.4 of its atom's shortest bond.", "A label such as Sn1 counts that element's sites, in the structure's order.", "The values with spin–orbit coupling rest on a further run, with no atom moved and the spins started along c. All the others leave it out.", "Moments that are too large can reverse the polarisation's sign, as they do in iron.", "r²SCAN puts the magnetic metals Cr, Fe and Co too low in energy beside many of their compounds, so one that has been made can seem unstable, most of all where that element is among its competing phases. r²SCAN puts grey tin, the reference for Sn, about 0.1 eV per atom too far below white tin, the metal (against the real difference in Mehl et al., arXiv:2010.07168). So a metal's formation energy can be about 0.1 eV too high for each Sn atom, as our fit to measured intermetallics also finds, with a wide scatter. That changes its energy above the hull only where elemental Sn is a competing phase.", "In our tests r²SCAN made most magnetic metals' net moments too large, a few by over half. A weak moment can be several times too large, and even a large one may not be real."], "caution": "Some of these results are doubtful; see the notes after them.", "structure": {"cell": {"a": 4.804, "c": 10.773}, "sites": [["La", "2a", 0, 0, 0], ["Fe", "2a", 0, 0, 0.3125], ["Sn", "2a", 0, 0, 0.5441], ["Sn", "4b", 0, 0.5, 0.2343]], "relaxed_in": "r²SCAN", "starting_structure": "a calculated one from the Alexandria database"}, "values": {"magnetic_order": "ferromagnetic", "kind_of_order_is_decided_in_this_method": true, "net_moment_μB_per_formula_unit": 1.34, "magnetisation_T": 0.13, "site_moments_μB": {"La": -0.14, "Fe": 2.1, "Sn1": -0.07, "Sn2": -0.05}, "spin_polarisation_at_fermi_level_percent": -20, "with_spin_orbit": {"sizes_of_spin_moments_μB": {"Fe": 2.08}, "net_spin_moment_μB_per_formula_unit": 1.31}, "without_it_on_the_same_k_points": {"sizes_of_spin_moments_μB": {"Fe": 2.08}, "net_spin_moment_μB_per_formula_unit": 1.31}, "list_of_orders": [{"order": "parallel spins", "energy_meV_per_magnetic_atom": 0}, {"order": "spins opposed in half of the Fe–Fe pairs at 4.80 Å and 1/4 at 6.37 Å", "energy_meV_per_magnetic_atom": 31}, {"order": "spins opposed in half of the Fe–Fe pairs at 4.80 Å and half at 6.37 Å", "energy_meV_per_magnetic_atom": 51}, {"order": "spins opposed in all of the Fe–Fe pairs at 4.80 Å and half at 6.37 Å", "energy_meV_per_magnetic_atom": 65}]}, "ground_state": {"method": "r²SCAN", "program": "dft", "energy_above_hull_meV_per_atom": 124}, "notes_on_the_results": {"notes": ["By their coarse meshes of k-points, the list's energies can be several meV off.", "The polarisation is averaged over about 0.1 eV, and is negative since it favours the minority spin.", "This is the lowest state found from ten collinear starts. The list's distances and energies, per Fe, are from rougher runs with fewer k-points, on the structure relaxed from parallel spins. With the two compared states relaxed and with the full k-points, the best other state of short period (spins opposed in half of the pairs at 4.80 Å and half at 6.37 Å) lies 43 meV per Fe higher. An order that turns over less often, as with two layers up and two down, or unevenly, as with one spin in four, lies closer to parallel spins, at +18.3 meV per Fe with the full k-points, but isn't counted as the best other state. The list leaves out further states, from +144 up."]}}